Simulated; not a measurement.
{"molecule": "AlMeCl2", "what": "The cross section and rate for the ionisation of dichloro(methyl)aluminium by electrons, with its polarisability, in the gas", "formula": "CH3AlCl2", "ligands": {"Me": "methyl"}, "about": "Each species is calculated as one molecule in vacuum, in its lowest form found. Molecules are chosen to fill series, and some have never been made.", "series": ["The ions of MMeCl2, in the gas", "The ions of AlCl2X, in the gas", "The ions of AlMeX2, in the gas", "The ions of AlMe₃₋ₙClₙ, in the gas", "The ions of AlMeClₙ, in the gas"], "method": {"structure": "The lowest form found of the neutral, a singlet, from starts that the learned potential OrbMol-v2 proposed. It was relaxed in ωB97X-D3(BJ), in PySCF.", "cross_section": "The binary-encounter-Bethe (BEB) model of Kim and Rudd (Phys. Rev. A 50, 3954), a formula with no fitted constant, on the binding and kinetic energies of Hartree–Fock orbitals from PySCF 2.15.1. Those are in def2-TZVP. The level with the largest share (97%) of the orbital that ωB97X-D3(BJ)'s ion lacks is moved to ωB97M-V's vertical ionisation energy, as is any that lies above that, and the others keep Hartree–Fock's energies, which are often too deep. The rates depend strongly on those levels, so they're rougher than the peak. It's the total over all the ions that a collision gives, but leaves out excitation followed by autoionisation. Orbitals of like energies are listed together. Atoms beyond Ne have that basis uncontracted, and SBKJC core potentials, after Huo and Kim (Chem. Phys. Lett. 319, 576). Ionisation from those cores is left out.", "on_G₀W₀'s_levels": "The same sum, on ωB97X-D3(BJ)'s orbitals in that basis, with their binding energies from PySCF's G₀W₀ (density-fitted, by analytic continuation), and with no level moved. Each estimates a band of the photoelectron spectrum, without spin–orbit coupling, though beyond about 20 eV a real band often breaks up into satellites. Levels that DFT puts deeper than 40 eV only keep DFT's energies, and are marked so. A level's make-up is Löwdin's, in the free atoms' orbitals.", "dipole_and_polarisability": "ωB97M-V without its VV10 term, in PySCF, with all electrons in x2c-TZVPPall and diffuse functions. The polarisability is the electronic part alone, from the dipole in small static fields."}, "checks_against_measurements": ["On 13 measured peak cross sections of main-group molecules (etchants, CO2 and halides of Si, Ga, Ge and Sn), BEB on Hartree–Fock's levels is off by a mean of 1.54 Å² (20.6%), and it misses the limits that were set beforehand (20% in values, 50% in their differences, and 85% of those with the right sign). Its mean signed error is -9.8%, and its largest is 3.71 Å². Its differences between related molecules are 38% off, and 10 of the 11 that are clearly not zero have the right sign. On those 13, BEB on G₀W₀'s levels is off by 22.7%, and misses the limits too. On 7 more (alcohols, oxides of nitrogen and C2H2), which are too few to judge, the two are off by 12.5% and 20.6%, or 16.1% and 19.5% with a rough value for SiMe4.", "The rates, and the cross sections away from the peak, aren't checked.", "On 240 measured photoelectron bands up to 20 eV, of 50 small closed-shell molecules with no metal (matched in order), G₀W₀ is off by a mean of 0.24 eV (1.6%) and at most 1.0 eV, which passes the limit of 3% that was set beforehand. On 58 measured first bands of closed shells, many with heavy atoms, G₀W₀ is off by a mean of 0.15 eV (1.3%) and at most 0.5 eV, which passes the limit of 3% that was set beforehand. Radicals' aren't checked.", "On 16 measured polarisabilities (of hydrides, halides, three metallocenes and OsO4), ωB97M-V is off by a mean of 0.31 Å³ (3.6%), which passes the limit of 6% that was set beforehand, as do its trends. It had no case like this one, so this counts as unchecked."], "vertical_ionisation_energy_eV": {"ωB97M-V": 11.21, "PBE0-D3(BJ)": 10.89, "r²SCAN-D4": 10.67, "B2GP-PLYP-D3(BJ)": 11.18, "CCSD(T)": 11.32}, "Hartree–Fock_orbitals_[binding_eV,kinetic_eV,electrons]": [[12.0, 26.1, 2, "moved to the ionisation energy"], [12.4, 23.8, 2], [12.7, 22.6, 2], [13.1, 21.2, 2], [13.5, 21.0, 2], [14.0, 23.5, 2], [15.4, 24.7, 4], [16.0, 18.8, 2], [25.7, 32.1, 2], [29.5, 14.2, 4], [305.2, 435.9, 2]], "BEB_cross_section_Å²": {"12 eV": 0.088, "15 eV": 1.21, "20 eV": 4.21, "30 eV": 8.11, "50 eV": 11.1, "70 eV": 11.6, "100 eV": 11.1, "200 eV": 8.55, "500 eV": 4.88, "1000 eV": 2.92}, "its_peak": {"eV": 69, "Å²": 11.6}, "BEB_rate_coefficient_for_Maxwellian_electrons_m³_per_s": {"kT = 2 eV": {"value": 1.6e-16, "with_the_methods'_highest_and_lowest_ionisation_energies": [1.6e-16, 1.9e-16]}, "kT = 3 eV": {"value": 1.8e-15, "with_the_methods'_highest_and_lowest_ionisation_energies": [1.7e-15, 1.9e-15]}, "kT = 5 eV": {"value": 1.4e-14, "with_the_methods'_highest_and_lowest_ionisation_energies": [1.4e-14, 1.5e-14]}, "kT = 10 eV": {"value": 7.9e-14, "with_the_methods'_highest_and_lowest_ionisation_energies": [7.9e-14, 8.1e-14]}}, "on_G₀W₀'s_levels": {"G₀W₀_levels_[binding_eV,kinetic_eV,electrons,make-up]": [[11.5, 26.6, 2, "47% C 2p, 42% Cl 3p"], [11.9, 24.1, 2, "98% Cl 3p"], [12.2, 22.9, 2, "99% Cl 3p"], [12.6, 21.2, 2, "88% Cl 3p"], [12.9, 21.1, 2, "69% Cl 3p"], [13.4, 23.8, 2, "85% Cl 3p"], [14.7, 25.0, 4, "56% C 2p, 34% H 1s"], [15.2, 18.5, 2, "64% Cl 3p"], [22.7, 32.9, 2, "52% C 2s, 38% H 1s"], [25.1, 14.3, 4, "84% Cl 3s"], [279.3, 435.5, 2, "99% C 1s", "DFT's"]], "BEB_cross_section_Å²": {"12 eV": 0.0667, "15 eV": 1.55, "20 eV": 4.85, "30 eV": 9.09, "50 eV": 12.2, "70 eV": 12.7, "100 eV": 12.0, "200 eV": 9.17, "500 eV": 5.2, "1000 eV": 3.11}, "its_peak": {"eV": 67, "Å²": 12.7}, "BEB_rate_coefficient_for_Maxwellian_electrons_m³_per_s": {"kT = 2 eV": 2e-16, "kT = 3 eV": 2.1e-15, "kT = 5 eV": 1.6e-14, "kT = 10 eV": 8.9e-14}, "agreement": "Its first level, at 11.47 eV, is 2% above ωB97M-V's vertical ionisation energy without its spin–orbit shift. Its peak is 9% above that on Hartree–Fock's levels, and its rate at kT = 3 eV is 20% above theirs."}, "in_ωB97M-V": {"dipole_moment_D": 2.01, "mean_polarisability_Å³": 9.62}, "atoms_in_ωB97X-D3(BJ)_Å": "Al 0.000 0.000 0.000; C -1.061 0.593 1.496; H -1.001 -0.099 2.338; H -2.112 0.676 1.202; H -0.744 1.585 1.830; Cl 0.456 1.279 -1.586; Cl 0.732 -1.949 -0.143", "run_times": ["ωB97X-D3(BJ) relaxations of a neutral species, with its vibrations, and its single points in four functionals and with spin–orbit coupling, and its ions at that structure, its Hartree–Fock orbitals and its dipole in small fields, in PySCF (7 atoms): 248 s on 4 vCPUs (AMD EPYC).", "ωB97X-D3(BJ) single points of a neutral and its cation, with the neutral's Hartree–Fock orbitals and G0W0 levels, in PySCF (7 atoms): 51 s on 4 vCPUs (Intel Xeon)."]}